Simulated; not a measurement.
{"formula": "MoTe2", "space_group": "P6_3/mmc", "property": "a dopant's or impurity's charge states, levels and formation energy", "of": {"defect": "interstitial Au"}, "series": ["Guests between the atoms in MoTe2 (P6_3/mmc)", "Au between the atoms in different crystals"], "results": {"r²SCAN+rVV10": {"method": {"name": "r²SCAN+rVV10 supercell at one k-point, searched from several starting structures in PBEsol, corrected for its size, and set against HSE06's band edges, with the energies of the states that are stable or nearly so from a larger supercell of 114 atoms at four k-points", "program": "VASP 6.6.1 for the supercells and the alignment of the band edges, and our DFT code for the host's permittivities, gap in HSE06 and competing phases, with our own scripts for the search, the relaxations and the size correction", "known_error": "As it's run here, against 10 measured levels of interstitials (all in Si or Ge), this method was 0.08 eV off on average, or 7% of the gap (18% at worst), where guessing mid-gap is 27% off. Any that it didn't find in the gap (2) count as at its edge. That passed our mark. As it's run here, against 33 measured levels of 4d and 5d metals on a site (21 in Si or Ge), this method was 0.18 eV off on average, or 14% of the gap (35% at worst), and mostly too high, where guessing mid-gap is 26% off. Any that it didn't find in the gap (5) count as at its edge. That passed our mark. The tests of the method as it's run here weren't blind: the calculation, and our rules for which values count, were refined after results on those cases had been seen, though nothing was fitted to them. Formation energies were checked only for 8 interstitial 3d metals in Si, and were 0.43 eV (16%) from measured ones on average, and mostly too low.", "formation_energies": "They are VASP's, all lowered by 0.01 eV, which is our DFT code's difference from it on single points at a charge of +1, each with its own elements. That is because VASP's PAW files here are lighter."}, "values": {"host_band_gap_in_HSE06_eV": 1.19, "stable_charges": [1, 0, -1], "transition_levels": [{"charges": "+1/0", "above_valence_band_eV": 0.97, "below_conduction_band_eV": 0.22}, {"charges": "0/-1", "above_valence_band_eV": 1.0, "below_conduction_band_eV": 0.19}], "formation_energy_with_fermi_level_at_valence_band_top_eV": {"+1": 1.09, "0": 2.06, "-1": 3.06}, "formation_energy_with_fermi_level_in_mid_gap_eV": 1.68, "growth_for_these_energies": {"favours_the_defect": "most", "chemical_potentials_from_elements_at_0_K_eV": {"Au": 0.0}, "in_equilibrium_with": ["elemental Au"]}, "unpaired_electrons": {"+1": 0, "0": 1, "-1": 0}, "capture_of_a_carrier": {"check_of_the_relaxation_energy": {"method": "r²SCAN+rVV10 in VASP, on its own structures, corrected for each cell's size", "in_the_first_supercell_at_one_k_point_eV": 0.21, "in_114_atoms_with_four_k_points_eV": 0.21}, "charge_before": 0, "captures": "hole", "zero_phonon_line_eV": 0.97, "relaxation_energy_eV": 0.21, "mean_phonon_energy_meV": null, "huang_rhys_factor": null, "classical_barrier_to_nonradiative_capture_eV": null, "emission_peak_if_radiative_eV": 0.76, "emission_width_at_300_K_eV": null}}, "bader_charges": {"method": "Bader's partition of r²SCAN+rVV10's density in our DFT code, on VASP's structures and spins, in units of e. They are usually much smaller than formal charges.", "by_the_cell's_charge": {"+1": {"guest": -0.31, "nearest_neighbours": [{"element": "Mo", "count": 1, "mean_charge": 0.7, "in_the_perfect_crystal": 0.68}, {"element": "Te", "count": 4, "mean_charge": -0.21, "in_the_perfect_crystal": -0.34}]}, "0": {"guest": -0.25, "nearest_neighbours": [{"element": "Te", "count": 6, "mean_charge": -0.27, "in_the_perfect_crystal": -0.34}]}, "−1": {"guest": -0.36, "nearest_neighbours": [{"element": "Te", "count": 6, "mean_charge": -0.28, "in_the_perfect_crystal": -0.34}]}}}, "second_code": {"method": "Our DFT code repeated the stable states in r²SCAN+rVV10 as single points on VASP's structures and spins, with its own PAW files and its own energies of the elements. It then searched each for a lower electronic state, with the spin free and the atoms held. The structures, the band edges, any change in a larger supercell and any hydrogen-like estimate are taken from the first calculation, so those aren't checked.", "levels_above_valence_band": {"(+1/0)": {"VASP_eV": 0.97, "dft_eV": 0.98, "difference_as_percent_of_the_gap": 0.5}, "(0/−1)": {"VASP_eV": 1.0, "dft_eV": 1.01, "difference_as_percent_of_the_gap": 1.0}}, "formation_energy_from_the_elements_in_mid_gap": {"VASP_eV": 1.7, "dft_eV": 1.68, "difference_as_percent": -0.8}, "search_by_charge": {"+1": "It found no state more than 0.05 eV lower.", "0": "It found no state more than 0.05 eV lower.", "−1": "It found no state more than 0.05 eV lower."}}}, "HSE06": {"method": {"name": "HSE06 supercell at one k-point, with the atoms relaxed from where r²SCAN+rVV10 left them after a search in PBEsol, and corrected for its size, with r²SCAN+rVV10's changes of energy in a larger supercell of 114 atoms at four k-points", "program": "Our DFT code, after the semilocal runs in VASP 6.6.1, with our own scripts for the search, the relaxations and the size correction", "known_error": "As it's run here, against 9 measured levels of interstitials (all in Si or Ge), this method was 0.13 eV off on average, or 12% of the gap (28% at worst), where guessing mid-gap is 26% off. Any that it didn't find in the gap (2) count as at its edge. That missed our pass mark, since it lacked over a fifth of the levels. It gave no value for 1 more. As it's run here, against 33 measured levels of 4d and 5d metals on a site (21 in Si or Ge), this method was 0.12 eV off on average, or 10% of the gap (32% at worst), and mostly too high, where guessing mid-gap is 26% off. Any that it didn't find in the gap (6) count as at its edge. That passed our mark. The tests of the method as it's run here weren't blind: the calculation, and our rules for which values count, were refined after results on those cases had been seen, though nothing was fitted to them."}, "values": {"host_band_gap_eV": 1.21, "stable_charges": [1, -1], "further_charges_may_be_stable": true, "transition_levels": [{"charges": "+1/-1", "above_valence_band_eV": 1.02, "below_conduction_band_eV": 0.19}]}}, "DD-RSH-CAM": {"method": {"name": "DD-RSH-CAM supercell at one k-point, with the atoms relaxed from where r²SCAN+rVV10 left them after a search in PBEsol, and corrected for its size, with r²SCAN+rVV10's changes of energy in a larger supercell of 114 atoms at four k-points", "program": "Our DFT code, after the semilocal runs in VASP 6.6.1, with our own scripts for the search, the relaxations and the size correction", "known_error": "As it's run here, against 9 measured levels of interstitials (all in Si or Ge), this method was 0.23 eV off on average, or 20% of the gap (54% at worst), and mostly too high, where guessing mid-gap is 26% off. Any that it didn't find in the gap (2) count as at its edge. That missed our pass mark, since it lacked over a fifth of the levels. It gave no value for 1 more. As it's run here, against 31 measured levels of 4d and 5d metals on a site (21 in Si or Ge), this method was 0.17 eV off on average, or 13% of the gap (32% at worst), and mostly too high, where guessing mid-gap is 25% off. Any that it didn't find in the gap (6) count as at its edge. That passed our mark. It gave no value for 2 more. The tests of the method as it's run here weren't blind: the calculation, and our rules for which values count, were refined after results on those cases had been seen, though nothing was fitted to them."}, "values": {"host_band_gap_eV": 1.14, "stable_charges": [1, 0, -1], "transition_levels": [{"charges": "+1/0", "above_valence_band_eV": 0.88, "below_conduction_band_eV": 0.26}, {"charges": "0/-1", "above_valence_band_eV": 0.98, "below_conduction_band_eV": 0.16}], "capture_of_a_carrier": {"check_of_the_relaxation_energy": {"method": "r²SCAN+rVV10 in VASP, on its own structures, corrected for each cell's size", "in_the_first_supercell_at_one_k_point_eV": 0.21, "in_114_atoms_with_four_k_points_eV": 0.21}, "charge_before": 0, "captures": "hole", "zero_phonon_line_eV": 0.88, "relaxation_energy_eV": 0.15, "mean_phonon_energy_meV": null, "huang_rhys_factor": null, "classical_barrier_to_nonradiative_capture_eV": null, "emission_peak_if_radiative_eV": 0.73, "emission_width_at_300_K_eV": null}}}}, "agreement": "The functionals r²SCAN+rVV10, HSE06 and DD-RSH-CAM agree that this defect can turn positive (a donor level) or negative (an acceptor level), but not on its charges: in r²SCAN+rVV10 and DD-RSH-CAM it is stable at a charge of +1, 0 and −1; in HSE06 at +1 and −1. A level counts here however deep it is, and needn't dope the crystal. Further charges may be stable in HSE06. Of the levels that can be compared, (+1/0) differs most: r²SCAN+rVV10 and DD-RSH-CAM put it 82% and 77% of the way up their gaps, and differ by 5% of the gap. These results aren't independent: the hybrids start from r²SCAN+rVV10's structures and spins, or from each other's, and try no other charge, and r²SCAN+rVV10 takes HSE06's band edges.", "formation_energy_from_the_elements_in_mid_gap": {"about": "The guest comes from its element at 0 K, and any atom that it replaces returns to its own, so no compound limits their chemical potentials. The Fermi level is in the middle of HSE06's gap, and each method has its own lowest charge there. The elements have r²SCAN's structures and magnetic orders in each method, but for weak moments and moves worth under 0.05 eV, and any change that r²SCAN found in a larger supercell is added in each. Unless it's noted otherwise, the r²SCAN and rev-vdW-DF2 values are VASP's, shifted by our DFT code's difference from it on single points in r²SCAN. The HSE06 value comes from the same code and supercells as its levels, with no dispersion forces. The rev-vdW-DF2 value comes from single points in VASP on r²SCAN's structures and spins, at each charge within 0.5 eV of the lowest in r²SCAN. HSE06's and rev-vdW-DF2's formation energies haven't been checked against measurements.", "r²SCAN+rVV10": {"program": "VASP, shifted towards our DFT code", "charge": 1, "energy_eV": 1.68}, "HSE06": {"program": "our DFT code", "charge": 1, "energy_eV": 1.65, "by_charge_with_fermi_level_at_valence_band_top_eV": {"+1": 1.04, "−1": 3.08}}, "rev-vdW-DF2": {"program": "VASP, shifted towards our DFT code", "charge": 1, "energy_eV": 1.72}, "agreement": {"on_the_sign": "they agree", "spread_eV": 0.07, "spread_as_percent_of_the_mean_size": 4}}, "explaining_quantities": {"about": "These are for the first supercell, and the charges that came out stable, except those whose energy is only an estimate. Each functional relaxes from the last one's structure, and stops once it's predicted to gain under 8 meV more (16 in r²SCAN, after its first step), so distances may be a few hundredths of an Å off its own minimum, or still the last one's. One k-point can split bonds that should be equal, by as much as 6% for a soft centre in a narrow gap, and so a splitting of that size doesn't show a real distortion. A guest's move off its site may be false too. Orbitals are Kohn–Sham ones at the supercell's one k-point, which misses the band edges, and count from that functional's own valence-band top with no correction for the cell's charge, so they aren't transition levels. The nearest atoms needn't all be bonded.", "host_band_edges_on_r²SCAN+rVV10's_structure_with_the_mean_potentials_aligned": {"r²SCAN+rVV10": {"valence_band_top_eV": 0.0, "conduction_band_bottom_eV": 0.86}, "HSE06": {"valence_band_top_eV": -0.25, "conduction_band_bottom_eV": 0.94}}, "host_static_permittivity_in_r²SCAN_principal_values": [8.9, 20.4, 20.4], "r²SCAN+rVV10": {"moments_and_shares": "within VASP's atomic spheres", "by_charge": {"+1": {"nearest_atoms_Å": {"Te": [2.52, 2.64, 2.66, 2.66], "Mo": [3.04]}, "largest_move_of_a_host_atom_Å": 0.31, "the_cell's_moment_μB": 0, "highest_filled_orbital": {"eV": -0.07, "percent_on_the_guest": 0}, "lowest_empty_orbital": {"eV": 1.04, "percent_on_the_guest": 1}}, "0": {"nearest_atoms_Å": {"Te": [2.81, 2.81, 2.81, 2.82, 2.82, 2.82]}, "largest_move_of_a_host_atom_Å": 0.15, "the_cell's_moment_μB": 1, "moment_on_the_guest_μB": 0.09, "highest_filled_orbital": {"eV": 0.58, "percent_on_the_guest": 12}, "lowest_empty_orbital": {"eV": 0.74, "percent_on_the_guest": 11}}, "-1": {"nearest_atoms_Å": {"Te": [2.81, 2.81, 2.82, 2.82, 2.82, 2.83]}, "largest_move_of_a_host_atom_Å": 0.15, "the_cell's_moment_μB": 0, "highest_filled_orbital": {"eV": 0.65, "percent_on_the_guest": 11}, "lowest_empty_orbital": {"eV": 1.07, "percent_on_the_guest": 0}}}}, "HSE06": {"moments_and_shares": "Hirshfeld's and Voronoi's, in our DFT code", "by_charge": {"+1": {"nearest_atoms_Å": {"Te": [2.53, 2.66, 2.67, 2.67], "Mo": [3.04]}, "largest_move_of_a_host_atom_Å": 0.3, "the_cell's_moment_μB": 0, "highest_filled_orbital": {"eV": -0.08, "percent_on_the_guest": 0}, "lowest_empty_orbital": {"eV": 1.4, "percent_on_the_guest": 1}}, "-1": {"nearest_atoms_Å": {"Te": [2.82, 2.82, 2.83, 2.83, 2.83, 2.83]}, "largest_move_of_a_host_atom_Å": 0.15, "the_cell's_moment_μB": 0, "highest_filled_orbital": {"eV": 0.79, "percent_on_the_guest": 12}, "lowest_empty_orbital": {"eV": 1.43, "percent_on_the_guest": 0}}}}, "DD-RSH-CAM": {"moments_and_shares": "Hirshfeld's and Voronoi's, in our DFT code", "by_charge": {"+1": {"nearest_atoms_Å": {"Te": [2.54, 2.66, 2.68, 2.68], "Mo": [3.05]}, "largest_move_of_a_host_atom_Å": 0.32, "the_cell's_moment_μB": 0, "highest_filled_orbital": {"eV": -0.05, "percent_on_the_guest": 0}, "lowest_empty_orbital": {"eV": 1.34, "percent_on_the_guest": 1}}, "0": {"nearest_atoms_Å": {"Te": [2.82, 2.82, 2.83, 2.83, 2.83, 2.84]}, "largest_move_of_a_host_atom_Å": 0.16, "the_cell's_moment_μB": 1, "moment_on_the_guest_μB": 0.1, "highest_filled_orbital": {"eV": 0.65, "percent_on_the_guest": 12}, "lowest_empty_orbital": {"eV": 1.11, "percent_on_the_guest": 11}}, "-1": {"nearest_atoms_Å": {"Te": [2.82, 2.82, 2.83, 2.83, 2.84, 2.84]}, "largest_move_of_a_host_atom_Å": 0.16, "the_cell's_moment_μB": 0, "highest_filled_orbital": {"eV": 0.75, "percent_on_the_guest": 12}, "lowest_empty_orbital": {"eV": 1.38, "percent_on_the_guest": 0}}}}}, "structure": {"host": {"relaxed_in": "r²SCAN+rVV10", "relaxed_by": "our DFT code", "cell": {"a": 3.542, "c": 14.181}, "sites": [["Mo", "2c", "1/3", "2/3", 0.25], ["Te", "4f", "1/3", "2/3", 0.6235]], "starting_structure": "a measured one from the Crystallography Open Database"}, "defect_in_r²SCAN+rVV10": {"supercell_vectors_Å": [[10.627, 0.0, 0.0], [5.313, 9.203, 0.0], [0.0, 0.0, 14.181]], "the_16_nearest_atoms_from_the_guest_by_charge_Å": {"+1": [["Te", 0.02, 0.02, -2.52], ["Te", -1.95, -1.12, 1.4], ["Te", 1.98, -1.1, 1.39], ["Te", 0.04, 2.27, 1.39], ["Mo", 0.02, 0.01, 3.04], ["Te", -1.76, -3.05, -2.24], ["Te", -3.52, 0.01, -2.24], ["Te", 1.8, -3.06, -2.24], ["Te", -1.75, 3.09, -2.24], ["Te", 3.57, 0.01, -2.24], ["Te", 1.79, 3.09, -2.24], ["Te", 0.03, -4.08, 1.37], ["Te", -3.53, 2.07, 1.38], ["Te", 3.59, 2.08, 1.38], ["Mo", -1.84, -1.06, -4.09], ["Mo", 1.89, -1.06, -4.08]], "0": [["Te", 0.0, -2.07, 1.89], ["Te", 0.0, 2.08, -1.89], ["Te", -1.8, 1.05, 1.89], ["Te", -1.8, -1.04, -1.9], ["Te", 1.8, -1.04, -1.89], ["Te", 1.81, 1.05, 1.89], ["Mo", -1.78, -1.02, 3.65], ["Mo", -1.77, 1.03, -3.65], ["Mo", 0.0, 2.06, 3.65], ["Mo", 0.01, -2.06, -3.65], ["Mo", 1.78, -1.02, 3.65], ["Mo", 1.78, 1.02, -3.65], ["Te", -3.53, 2.04, -1.83], ["Te", -3.53, -2.03, 1.83], ["Te", 3.54, -2.03, 1.83], ["Te", 3.54, 2.04, -1.83]], "-1": [["Te", 0.0, -2.08, 1.88], ["Te", 0.01, 2.09, -1.88], ["Te", -1.81, 1.05, 1.89], ["Te", -1.82, -1.05, -1.89], ["Te", 1.82, -1.05, -1.88], ["Te", 1.82, 1.06, 1.88], ["Mo", -1.77, 1.02, -3.64], ["Mo", 0.0, 2.05, 3.64], ["Mo", 1.78, -1.02, 3.64], ["Mo", 0.01, -2.05, -3.64], ["Mo", -1.77, -1.02, 3.65], ["Mo", 1.78, 1.02, -3.65], ["Te", -3.53, 2.04, -1.83], ["Te", 3.54, -2.04, 1.83], ["Te", -3.53, -2.03, 1.84], ["Te", 0.0, -4.09, -1.83]]}}}, "notes": {"on all the methods": ["Charges from +3 to −1 were calculated, in a supercell of 54 atoms whose images lie 10.6 Å apart. There, at one mean-value k-point, away from Γ, VASP relaxed 94 defect structures with PBEsol, and then, with r²SCAN+rVV10, the best at each charge that the defect held. A relaxation stops, often at its first step in the second functional, once it is predicted to gain under 4 meV more in the first or 8 meV in the second (16 after its first step), and that gain is counted. One that runs out of steps may have up to 50 meV left. The size correction (after Kumagai and Oba) uses a static permittivity of 9 to 20 by axis. That correction takes the crystal as uniform, and served for the search's comparisons of sites, structures and spins in PBEsol and r²SCAN+rVV10, and for relaxation energies. For the formation energies and levels it was then replaced, in each functional and supercell, by a like correction for a Gaussian charge in a stack of dielectric slabs, one for each layer, with 0.5 Å of vacuum between them and the same overall permittivities. That includes a dipole across the nearest gap between layers, whose size was matched to the far atoms' potentials. None of the tests against measurements used the slabs. Of the structures in PBEsol, 72 began from random places, at charges of +1, 0 and −1. An earlier best structure at each such charge was also relaxed further in PBEsol, towards a tolerance of 0.2 meV. Where PBEsol left other forms near the best there, the lowest few were relaxed in r²SCAN+rVV10 too. Last, three in PBEsol began from the best structure of a nearby charge. That stage found no clearly lower state that is counted.", "Only its likeliest places and some random ones were calculated, so a lower one may have been missed.", "A guest that takes a host atom's site, and leaves that atom between the others, can count as this defect too, but the search often misses such forms. The values aren't compared with those of the two as separate defects, which may cost less.", "Only the nearest neighbours are listed, so longer bonds may be left out.", "Every value leaves out spin–orbit coupling, which in r²SCAN+rVV10 hardly changes the host's gap. It is strong in the 5d shell of Au, so any level or spin that involves that shell is less sure.", "The host was relaxed with its symmetry kept. On a coarser k-mesh that both codes took, VASP's gap with the supercell's PAW files differs from our DFT code's in HSE06 by −0.004 eV (−0.3%), and in DD-RSH-CAM by +0.008 eV (+0.7%).", "DD-RSH-CAM's share of exact exchange comes from the electronic permittivity in r²SCAN, and wasn't made self-consistent. Fitted to the screening in the random-phase approximation on r²SCAN's bands, its inverse range is 1.32 Å⁻¹.", "The search can still miss a lower structure. In 91 settled defects of a random sample, twelve further random starting structures at each charge that they held lowered the least energy at some Fermi level by over 0.1 eV in 11, in r²SCAN's first supercell. The median of those falls was 0.4 eV (17% of the gap), and the largest 1.9 eV. Counting unstable charges too, 27 of 424 states fell by over 0.1 eV. This record's search had one more round than was tested there, and how often that still misses a structure wasn't measured.", "To scale any error here, 0.1 eV is 8.4% of this crystal's gap in HSE06. The tests and other runs of ours that the methods' notes cite mostly used earlier builds of the programs."], "on r²SCAN+rVV10": ["Aligned by the mean electrostatic potential, HSE06's valence-band top lies 0.25 eV below r²SCAN+rVV10's, and its conduction-band bottom 0.08 eV above r²SCAN+rVV10's, whose gap is 0.86 eV with the supercell's settings. Unless it is said below, a deep level stays put while those edges move, so its depth changes by that edge's shift.", "With r²SCAN+rVV10, VASP also relaxed the states that are stable or nearly so in a larger supercell, of 114 atoms whose images lie 15.4 Å apart, and corrected them likewise. That changed their energies by 0.00 eV at +1, −0.02 eV at 0 and −0.04 eV at −1. In that cell they and the perfect crystal were last relaxed with four k-points in place of one, which by itself changed their energies by up to 0.02 eV. The results include those changes, while the structures and the relaxation that follows a capture are the first cell's. Any other charge takes the change of the nearest one that was repeated. Counting from the valence-band top, the first cell alone gave (+1/0) at 0.99 eV; (0/−1) at 1.02 eV.", "At a charge of +1, it has 4 Te at 2.52 to 2.66 Å and 1 Mo at 3.04 Å. At a charge of 0, with one unpaired electron and 75% of the atoms' spin on six Mo and one Au, it has 6 Te at 2.81 Å. At a charge of −1, it has 6 Te at 2.82 Å.", "At a charge of 0 the defect can capture a hole from the valence-band top, which frees 0.97 eV. The atoms then rearrange, by 29.4 amu^½ Å in mass-weighted distance, and give 0.21 eV to phonons, so the emission peaks at 0.76 eV. An atom moves by 1.5 Å or more, even to the nearest copy of the final structure. Any error in HSE06's gap passes into these energies. So this capture's relaxation probably includes a step from one well to another, which one pair of parabolas doesn't describe, and no phonon energy, Huang–Rhys factor, barrier or width is given. This isn't the light of a transition within Au's own d or f shells, which wasn't calculated. In our tests of an earlier version of this method in GaN, emission peaks were 0.15 to 0.9 eV too low, or 4 to 26% of its gap.", "Each layer's mean position in its plane was held, since in a supercell one defect can make whole layers slide, as it couldn't in a large crystal. Where Au has a partly filled d or f shell, its levels are less sure, since r²SCAN misplaces such a shell.", "The charge 0 is stable by only 0.01 eV, which is within this method's error, so it may not be stable at all.", "The chemical potentials rest on energies at 0 K in r²SCAN+rVV10, by our DFT code, of the elements, the host and any competing phases, each relaxed within its symmetry and searched for lower magnetic states in small cells. Those phases were picked from lists of known and predicted crystals by earlier calculations and learned potentials' estimates, so one may have been missed. Unmeasured cells that seem to be only the host with a little of the guest weren't counted."], "on HSE06": ["Our DFT code then relaxed the perfect cell and three of the defect's structures in HSE06, on the same lattice but without dispersion forces. The perfect cell's atoms moved by up to 0.02 Å, which gained 0.13 eV, and the defect's structures were given the same moves beforehand. The valence-band top and the gap of 1.21 eV are HSE06's by our DFT code for the crystal's own cell, whose atoms were relaxed likewise, but on a k-mesh and with its symmetry kept. That widened the gap by 0.02 eV.", "At each structure's end our DFT code searched for a lower electronic state, with the net spin free. The atoms were held in that search, so it can miss a state that is lower only once they have moved. For the states that count it found none more than 0.03 eV lower.", "With r²SCAN+rVV10, VASP also relaxed the states that are stable or nearly so in a larger supercell, of 114 atoms whose images lie 15.4 Å apart, and corrected them likewise. That changed their energies by 0.00 eV at +1, −0.02 eV at 0 and −0.04 eV at −1. In that cell they and the perfect crystal were last relaxed with four k-points in place of one, which by itself changed their energies by up to 0.02 eV. HSE06 wasn't run in that cell, and its energies at those charges are given the same changes. Any other charge takes the change of the nearest one that was repeated.", "As the Fermi level rises through the gap, the defect's charge goes from +1 to −1. (+1/−1) lies 1.02 eV above the valence-band top and 0.19 eV below the conduction-band bottom. It takes more than one electron at once, but there the charge 0 lies 0.01 eV higher, so near that a negative U isn't shown.", "Counting from the valence-band top, the study from r²SCAN+rVV10's energies, in HSE06's gap of 1.19 eV on r²SCAN's structure, has (+1/0) at 0.97 eV; (0/−1) at 1.00 eV.", "At a charge of +1, it has 4 Te at 2.53 to 2.67 Å and 1 Mo at 3.04 Å. At a charge of −1, it has 6 Te at 2.83 Å.", "The defect's own relaxation in HSE06 gained 0.01 eV at +1, 0.00 eV at 0 and 0.01 eV at −1.", "The following capture's numbers are only for information, and aren't settled, since one of its two states isn't counted as stable. At a charge of −1 the defect can capture a hole from the valence-band top, which frees 1.01 eV. The atoms then move, by 1.0 amu^½ Å in mass-weighted distance, and give 0.02 eV to phonons, so the emission peaks at 0.99 eV. They relax too little within the cell for the phonons' energy to be told from noise, but by a classical estimate the band is 0.07 eV wide at half its height at 300 K. As it came, that energy is 22 meV, for a Huang–Rhys factor of 0.8, which is only for information. The two states' parabolas cross 13.3 eV up, which is the classical barrier to capture without light. Any error in HSE06's gap passes into these energies. This capture is at the level (0/−1), 1.01 eV above the valence-band top and 0.20 eV below the conduction-band bottom. That isn't among the levels above, since the state at a charge of 0 misses being stable by 0.01 eV where it comes nearest. In that state, with one unpaired electron, it has 6 Te at 2.82 Å.", "Each layer's mean position in its plane was held, since in a supercell one defect can make whole layers slide, as it couldn't in a large crystal. Where Au has a partly filled d or f shell, its levels are less sure, since its starting structures and spins come from semilocal functionals, and a hybrid too can misplace such a shell."], "on DD-RSH-CAM": ["Our DFT code then relaxed the perfect cell and three of the defect's structures in DD-RSH-CAM, on the same lattice but without dispersion forces. The perfect cell's atoms moved by up to 0.02 Å, which gained 0.09 eV, and the defect's structures were given the same moves beforehand. The valence-band top and the gap of 1.14 eV are DD-RSH-CAM's by our DFT code for the crystal's own cell, whose atoms were relaxed likewise, but on a k-mesh and with its symmetry kept. That widened the gap by 0.01 eV. DD-RSH-CAM's share of exact exchange falls from 100% at short range to 6% at long range, which is the inverse of the crystal's electronic permittivity, and is half way between at 0.4 Å. Where a band edge is made of d levels whose shell isn't full, DD-RSH-CAM's gap can be far too wide: by 1 to 3 eV in the monoxides from MnO to NiO (Liu et al., 2020, J. Phys.: Condens. Matter 32, 015502). In our tests it is 0.7 eV too wide in TiO₂, whose shell is empty, and in LiCoO₂, whose cobalt has no moment, it is 6.5 eV where HSE06 gives 4.2.", "At each structure's end our DFT code searched for a lower electronic state, with the net spin free. The atoms were held in that search, so it can miss a state that is lower only once they have moved. For the states that count it found none more than 0.03 eV lower.", "With r²SCAN+rVV10, VASP also relaxed the states that are stable or nearly so in a larger supercell, of 114 atoms whose images lie 15.4 Å apart, and corrected them likewise. That changed their energies by 0.00 eV at +1, −0.02 eV at 0 and −0.04 eV at −1. In that cell they and the perfect crystal were last relaxed with four k-points in place of one, which by itself changed their energies by up to 0.02 eV. DD-RSH-CAM wasn't run in that cell, and its energies at those charges are given the same changes. Any other charge takes the change of the nearest one that was repeated.", "As the Fermi level rises through the gap, the defect's charge goes from +1 to 0, then −1. (+1/0) lies 0.88 eV above the valence-band top and 0.26 eV below the conduction-band bottom. (0/−1) lies 0.98 eV above the valence-band top and 0.16 eV below the conduction-band bottom.", "Counting from the valence-band top, the study from r²SCAN+rVV10's energies, in HSE06's gap of 1.2 eV, has (+1/0) at 0.97 eV; (0/−1) at 1.00 eV. That puts (+1/0) 0.22 eV and (0/−1) 0.19 eV below HSE06's conduction-band bottom.", "At a charge of +1, it has 4 Te at 2.54 to 2.68 Å and 1 Mo at 3.05 Å. At a charge of 0, with one unpaired electron and 67% of the atoms' spin on eight Mo, it has 6 Te at 2.83 Å. At a charge of −1, it has 6 Te at 2.83 Å.", "The defect's own relaxation in DD-RSH-CAM gained 0.01 eV at +1, 0.00 eV at 0 and 0.00 eV at −1.", "At a charge of 0 the defect can capture a hole from the valence-band top, which frees 0.88 eV. The atoms then rearrange, by 29.4 amu^½ Å in mass-weighted distance, and give 0.15 eV to phonons, so the emission peaks at 0.73 eV. An atom moves by 1.5 Å or more, even to the nearest copy of the final structure. Any error in DD-RSH-CAM's gap passes into these energies. So this capture's relaxation probably includes a step from one well to another, which one pair of parabolas doesn't describe, and no phonon energy, Huang–Rhys factor, barrier or width is given. This isn't the light of a transition within Au's own d or f shells, which wasn't calculated. This hybrid's light, as it's calculated here, wasn't checked against measurement.", "Each layer's mean position in its plane was held, since in a supercell one defect can make whole layers slide, as it couldn't in a large crystal. Where Au has a partly filled d or f shell, its levels are less sure, since its starting structures and spins come from semilocal functionals, and a hybrid too can misplace such a shell.", "The charge 0 is stable by only 0.05 eV, which is within this method's error, so it may not be stable at all."]}, "run_times": ["HSE06 single point, with a search for lower states, in our DFT code, 2 runs (54 to 55 atoms): 724 to 1,141 s each on 8 vCPUs (Intel Xeon).", "HSE06 relaxation, with a search for lower states, in our DFT code, 4 runs (54 to 55 atoms): 332 to 3,016 s each on 8 vCPUs (AMD EPYC, Intel Xeon).", "HSE06 band edges of the host in our DFT code, 2 runs (6 atoms): 9 to 10 s each on 16 vCPUs (Intel Xeon).", "HSE06 relaxation of the host's own cell in our DFT code (6 atoms): 12 s on 8 vCPUs (AMD EPYC).", "DD-RSH-CAM single point, with a search for lower states, in our DFT code, 2 runs (54 to 55 atoms): 514 to 1,461 s each on 8 vCPUs (Intel Xeon).", "DD-RSH-CAM relaxation, with a search for lower states, in our DFT code, 5 runs (54 to 55 atoms): 308 to 5,880 s each on 8 vCPUs (AMD EPYC, Intel Xeon).", "DD-RSH-CAM band edges of the host in our DFT code, 2 runs (6 atoms): 14 to 15 s each on 16 vCPUs (Intel Xeon).", "DD-RSH-CAM relaxation of the host's own cell in our DFT code (6 atoms): 12 s on 8 vCPUs (AMD EPYC).", "HSE06 single point of a reference in our DFT code (1 atoms): 9 s on 8 vCPUs (AMD EPYC).", "r²SCAN+rVV10 single point, with a search for lower states, in our DFT code, 4 runs (54 to 55 atoms): 200 to 593 s each on 8 vCPUs (AMD EPYC, Intel Xeon).", "r²SCAN+rVV10 single point of a reference in our DFT code (1 atoms): 4 s on 8 vCPUs (AMD EPYC)."]}